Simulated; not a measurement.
{"formula": "GdNbO4", "space_group": "I4_1/a", "property": "Mössbauer parameters", "of": {"nucleus": "155Gd"}, "method": {"name": "r²SCAN", "program": "dft", "known_error": "In our tests its isomer shifts missed 17 measured ones by 0.02 mm/s on average, of a range of 0.7."}, "notes": ["The parameters are for atoms at rest. Velocities are for the γ ray of 86.5 keV. The coupling is eQVzz, for the ground level's tabulated quadrupole moment Q of +1270 mb (Stone, IAEA, INDC(NDS)-0833, 2021).", "The isomer shift is against a source in SmPd₃, from the density at the nucleus by a straight line that is fitted to the measured shifts of 17 sites. Thirteen of those sites are in closely related silicides, and none is in an oxide. In our tests on three metals, Vzz was 0.4 to 1.6 times the measured one.", "Spin–orbit coupling is left out, which can move the gradients at and beside Gd. In our tests it moved some heavy elements' by next to nothing, and Bi's in Bi₂Se₃ by over half.", "The gradients are those of the magnetic state, whose order, uneven filling of the orbitals or slight distortion can give a site a gradient or an asymmetry that the structure's symmetry forbids.", "The remaining notes are on the crystal's structure and ground state.", "In a wide-gap oxide of Ti, V, Nb, Ta, Mo or W, the gap in r²SCAN is typically 0 to 15% below the measured edge of absorption, by our tests.", "r²SCAN can choose the wrong magnetic order, or give one to a crystal that really has none."], "values": {"sites": {"Gd": {"isomer_shift_mm_per_s": 0.56, "quadrupole_coupling_mm_per_s": -1.93, "Vzz_1e21_V_per_m2": -4.37, "asymmetry": 0, "Vzz_axis": "along c"}}}, "structure": {"origin_choice": 2, "cell": {"a": 5.25, "c": 11.139}, "sites": [["Gd", "4a", 0, 0.25, 0.125], ["Nb", "4b", 0, 0.25, 0.625], ["O", "16f", 0.1732, -0.0018, 0.2863]], "relaxed_in": "r²SCAN", "starting_structure": "a calculated one from the Open Quantum Materials Database"}, "ground_state": {"method": "r²SCAN", "program": "dft", "energy_above_hull_meV_per_atom": 0, "magnetic_order": "antiferromagnetic"}, "notes_on_the_results": {"notes": ["No hyperfine field is given, since in our tests at Eu and Gd its contact part was 3 to 8 times the whole measured field."]}, "run_times": {"this_property": ["r²SCAN single point with electric field gradients (12 atoms, 245 k-points, spin-polarised): 49 s on 4 vCPUs (AMD EPYC)."]}}